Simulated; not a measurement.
{"formula": "LiTlPaTe3", "space_group": "P2_1/m", "property": "altermagnetism and spin splitting", "method": {"name": "r²SCAN+rVV10", "program": "dft", "known_error": "Its classing of a given order agreed with a second analysis for all 137 antiferromagnets in our tests, so it is as sure as the calculated order and structure."}, "notes": ["These values belong to the calculated collinear order, which may well not be the real one, and another order would have others.", "The values leave out spin–orbit coupling.", "The remaining notes are on the crystal's structure and ground state.", "Few compounds of Pa have been made, so a missing competing phase is likelier than usual.", "A partly filled 5f shell has several states in r²SCAN, and a calculation can end in one that is up to 0.1 eV per atom above the lowest, with another gap and another ranking of the magnetic orders.", "The moments on protactinium are the spins alone, without the orbital moment, which opposes the spin and is usually as large or larger. The real moments on protactinium, and their order, may be quite different, or they may vanish.", "With moments on an open 5f shell, the gap in r²SCAN+rVV10 was typically one to two thirds of HSE06's in our tests, both without spin–orbit coupling, which may narrow them.", "With spin–orbit coupling a gap in r²SCAN+rVV10 is usually too narrow, so it needn't be nearer the real one than the gap without.", "r²SCAN+rVV10 can choose the wrong magnetic order, or give one to a crystal that really has none."], "caution": "The crystal's structure or ground state is in some doubt; see the notes after the results.", "structure": {"cell": {"a": 9.382, "b": 4.5, "c": 9.895, "beta": 103.91}, "sites": [["Li", "2e", 0.0805, 0.25, 0.0902], ["Tl", "2e", 0.1916, 0.25, 0.7492], ["Pa", "2e", 0.6771, 0.25, 0.6607], ["Te", "2e", 0.1122, 0.25, 0.3771], ["Te", "2e", 0.5538, 0.25, 0.3341], ["Te", "2e", 0.778, 0.25, 0.9732]], "relaxed_in": "r²SCAN+rVV10", "starting_structure": "a calculated one from the Alexandria database"}, "values": {"is_altermagnet": false, "largest_spin_moment_within_a_sphere_μB": 1.05}, "ground_state": {"method": "r²SCAN+rVV10", "program": "dft", "energy_above_hull_meV_per_atom": 30, "magnetic_order": "antiferromagnetic"}, "notes_on_the_results": {"notes": ["In the calculated order, spins are opposed in all of the Pa–Pa pairs at 4.50 Å and in half at 4.60 Å. The real crystal's pattern can be another.", "It isn't an altermagnet, since a translation takes one spin's atoms to the other's, which makes the two spins' bands the same at every k-point. None of the orders that were searched is one.", "The remaining notes are on the crystal's structure and ground state.", "The ground state's band edges weren't searched for again with spin–orbit coupling, so its gap with that may be too wide."]}}